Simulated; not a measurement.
{"formula": "TiC", "space_group": "Fm-3m", "property": "relaxed structure and ground state", "method": {"name": "r²SCAN+D4", "program": "dft", "in_general": "The crystal is relaxed with density functional theory in a plane-wave PAW code, using r²SCAN+D4, with spin. That is r²SCAN, a meta-GGA functional, with the D4 correction for dispersion forces. DFT starts from a learned potential's guess (PET-MAD or PET-OMat) where that lies near the starting structure, and from the starting structure too where the guess goes far. A few collinear magnetic orders are tried wherever a moment survives, and the relaxation keeps the starting symmetry unless such an order lowers it. All this is at 0 K, for perfectly ordered crystals, without zero-point energy, spin–orbit coupling or a Hubbard U. D4 adds an attraction between pairs of atoms, whose strength goes by their elements, their numbers of neighbours and their estimated charges, and a term for triples. For many elements the pairs' strength can change abruptly with the number of neighbours, which put steps of up to 40 meV per atom in the energies of their measured crystals as we scaled the cells. Such steps turned up with Be, Na, Mg, K, Ca, Cr, Mn, Fe, Co, Ni, Rb, Sr, Tc, Ru, Pd, In, Sn, Cs, Ba, Eu, Re, Os, Tl and Pb, though seldom with some of them. Smaller ones, of up to about 7 meV per atom, also turned up with some of the other elements, most often Mo and W."}, "structure": {"cell": {"a": 4.318}, "sites": [["Ti", "4a", 0, 0, 0], ["C", "4b", 0.5, 0.5, 0.5]], "relaxed_in": "r²SCAN+D4", "starting_structure": "a measured one from the Crystallography Open Database", "before_relaxation": {"space_group": "Fm-3m", "cell": {"a": 4.328}, "sites": [["Ti", "4a", 0, 0, 0], ["C", "4b", 0.5, 0.5, 0.5]]}}, "values": {"volume_Å3_per_atom": 10.06, "density_g_per_cm3": 4.94, "formation_energy_eV_per_atom": -1.012, "band_gap_eV": 0.0, "magnetic_order": "none"}, "measured": ["Measured at an unlisted temperature: a = 4.328 Å (Acta Chemica Scandinavica A 32, 89, 1978; COD 9012564). The relaxed volume is 0.7% smaller."], "notes_on_the_results": {"notes": ["Relaxed TiC: space group Fm-3m, 2 atoms in the primitive cell, 10.06 Å³ per atom, 4.94 g/cm³", "Neighbours: Ti has 6 C at 2.16 Å and 12 Ti at 3.05 Å [TiC₆ octahedron]. C has 6 Ti at 2.16 Å.", "Formation energy: −1.012 eV per atom, from ω-Ti (space group P6/mmm; r²SCAN+D4 puts this form 18 meV per atom lower than hcp Ti) and graphite (space group P6_3/mmc).", "Magnetism: no moments. No lower state came from starting with parallel spins.", "Band gap (r²SCAN+D4): none, so it is a metal. Its electrons could fill whole bands, but these overlap the next by at least 1.31 eV. The density of states at the Fermi level, averaged over about 0.1 eV, is 0.12 per eV per atom."]}, "run_times": {"this_calculation": ["r²SCAN+D4 single point, 4 runs (2 atoms): from 1 s (432 k-points, spin-polarised) to 3 s (14×14×14 k-mesh, spin-polarised, light settings) on 4 vCPUs (AMD EPYC), summing to 7 s.", "r²SCAN+D4 relaxation, 2 runs (2 atoms): 3 s (16×16×16 k-mesh, 4 steps) and 5 s (22×22×22 k-mesh, 3 steps) on 4 vCPUs (AMD EPYC).", "r²SCAN+D4 single point with band energies (2 atoms, 13×13×13 k-mesh, bands at 298 k-points): 1 s on 4 vCPUs (AMD EPYC).", "Together these used 64 vCPU-seconds."]}}